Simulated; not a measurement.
{"material": "amorphous SiO₂/largely crystalline HfO₂ with an oxide layer of 75% P and 25% Sr", "family": "dipole layers between amorphous silica and largely crystalline hafnia", "design": {"dopant": "Sr", "codopant": "P", "share": 75}, "added_cations_1e14_per_cm2": {"P": 5.44, "Sr": 1.81}, "method": "Learned potentials made this structure. NEP89 quenched the two films, and PET-MAD relaxed them, and then, with every mass set to 25 u, melted the middle of the stack at 5000 K, held it at 3200 K for 4.5 ps, cooled it to 1400 K in 9 ps and then to 100 K, and relaxed it. r²SCAN at 500 eV (PAW, Γ point, dipole correction) then relaxed it for up to 12 steps, towards 0.12 eV/Å. Atoms tagged 0 stayed where the potentials put them, and those tagged 2 moved as one body. The undoped stacks' and crystalline oxides' values were calculated beforehand in the DFT code, with the same PAW files. A threshold shift is the vacuum step of a blank, which is the same stack with a layer of HfO₂, less this stack's. In trials with P alone, no chain of bonds joined the silica to the hafnia in 3 of 16 cells. The shift of such a cell is that of two separate faces with the oxide between them, and not of a bonded gate stack.", "check_against_measurements": "This method missed its check: for six elements, differences between mean shifts were 0.32 V off, where 0.25 was allowed and predicting no change gives 0.44. That supports a large change's direction, and not its size. The other quantities are unchecked. No measured shift was compared for P. Measured with Sr alone, in other stacks: the most negative of five caps of unknown dose (Kirsch et al., Applied Physics Letters, 2008), whose shifts were 0.25 to 0.6 V in size (Sivasubramani et al., VLSI Symposium 2007).", "limits": "There is no silicon channel, gate metal or fixed charge, and the layer was put at the interface by hand. The potentials have no explicit long-range electrostatics. PET-MAD's energies favour large dipoles more than r²SCAN's do, so it probably exaggerates differences between layers. The slab's free faces can set its gap. The melt's height is fixed by an assumed volume for each oxide, which the added thickness mostly repeats.", "note": "This is one small glass. Its step scatters from glass to glass by 0.6 to 1.2 V, depending on the layer, so only the mean of many is a prediction. A state's shares are as the DFT code divides it among the atoms, and another division would give other shares.", "zero_of_the_shifts": "The blank only adds HfO₂ to HfO₂, which should shift nothing, yet its vacuum step lies 0.26 ± 0.05 V from that of the stack with no layer, for an unknown cause. So the zero of these shifts is unsure by about that much, and those from the blank were mostly more negative than the measured ones.", "threshold_shift_of_all_cells_V": {"mean": -0.526, "standard_error": 0.096, "cells": 126, "mean_from_the_stack_with_no_layer": -0.262}, "r2SCAN": {"vacuum_step_hafnia_less_silica_eV": 1.625, "slab_gap_eV": 2.621, "highest_filled_state_shares": {"O": 0.96, "Si": 0.0, "Hf": 0.04, "P": 0.0, "Sr": 0.0}, "lowest_empty_state_shares": {"O": 0.71, "Si": 0.25, "Hf": 0.01, "P": 0.0, "Sr": 0.02}, "threshold_shift_V": -2.399, "largest_force_left_eV_per_angstrom": 0.059, "dopants": {"P": {"effective_coordination_number": 3.93, "oxygen_bond_angstrom": 1.539, "share_of_its_oxygens_on_Si": 0.08, "share_of_its_oxygens_on_Hf": 0.79}, "Sr": {"effective_coordination_number": 6.14, "oxygen_bond_angstrom": 2.598, "share_of_its_oxygens_on_Si": 0.54, "share_of_its_oxygens_on_Hf": 0.31}}, "Si_O_Si_bridges": 47, "oxygens_on_one_Si": 3, "O_O_bonds": 0}, "structure_from_the_learned_potentials": {"cell_angstrom": [10.5, 10.5, 30.0], "elements": "O O O O O O Si O O O O Si O Si O O O O O O Si Si O O O Si O O Si Si O O Si O O O Si Si O O O Si O Si O Si O O O O O Si Si Si O O Si Si O Si O Si O Si O O O Si O O O Si O O O Hf O O O Hf Hf Hf O O O Hf Hf O O O O O O O O O O O Hf O O Hf O Hf O Hf O O Hf Hf O O Hf O O Hf Hf Hf O O O O O Hf Hf Hf O O O O O O Hf O O O Hf Hf O O Hf Hf O O O P O O O O P O O P O O Sr O O P O O O P O O O Sr P", "tags": "1000110101101101010001000110101111010011010010111001100011011011001000101211222212112122121222211111122121122121211221122221211112122112111222121111111111111111111111111", "positions_angstrom": [[0.259, 4.83, 12.949], [0.661, 9.747, 8.123], [6.392, 0.08, 5.858], [7.056, 6.276, 7.748], [9.456, 1.545, 11.811], [6.66, 4.408, 9.695], [3.548, 4.322, 8.37], [0.833, 1.012, 13.226], [1.014, 5.761, 5.5], [2.632, 0.787, 11.454], [4.847, 8.971, 13.088], [2.032, 4.522, 5.799], [4.428, 6.68, 11.755], [6.359, 9.557, 9.898], [0.21, 8.219, 6.005], [8.666, 2.083, 9.394], [8.786, 9.761, 6.848], [3.695, 5.335, 9.617], [6.623, 9.384, 8.272], [3.448, 2.837, 9.017], [7.683, 5.137, 8.679], [3.257, 10.208, 10.418], [4.848, 4.446, 7.401], [6.923, 8.059, 5.923], [3.56, 4.6, 5.147], [10.223, 6.417, 9.484], [5.0, 4.057, 11.629], [0.083, 6.417, 7.912], [0.831, 9.258, 9.674], [8.781, 2.547, 7.872], [7.542, 10.479, 10.514], [2.6, 4.83, 11.975], [7.815, 6.118, 12.976], [6.39, 1.69, 16.288], [0.452, 0.403, 5.745], [1.012, 2.849, 11.252], [10.4, 6.648, 6.302], [6.131, 1.59, 6.426], [0.633, 5.362, 10.339], [9.11, 6.769, 12.198], [1.228, 3.154, 5.35], [1.104, 4.422, 11.562], [7.602, 1.926, 6.985], [0.953, 1.858, 6.311], [10.435, 7.948, 9.976], [5.069, 4.354, 5.794], [8.704, 5.915, 9.672], [2.327, 8.866, 10.306], [6.928, 2.33, 11.324], [2.431, 1.623, 6.921], [10.278, 2.245, 7.365], [0.798, 1.236, 11.584], [8.226, 1.422, 10.79], [3.51, 1.493, 8.113], [5.62, 2.829, 5.474], [5.017, 1.381, 7.579], [5.506, 7.818, 12.177], [6.56, 3.899, 11.217], [8.871, 6.285, 5.815], [3.938, 5.256, 11.214], [0.375, 0.068, 10.519], [7.275, 6.494, 6.156], [7.455, 4.677, 12.329], [10.106, 6.264, 13.391], [2.263, 4.556, 7.411], [8.531, 4.134, 7.741], [4.916, 10.217, 10.486], [10.399, 9.663, 6.678], [6.222, 5.468, 5.402], [3.064, 0.186, 8.922], [0.355, 8.937, 15.941], [7.186, 9.444, 6.737], [0.999, 1.143, 15.595], [4.035, 10.14, 24.84], [6.67, 9.256, 18.357], [9.334, 6.027, 20.123], [9.271, 2.493, 22.839], [7.531, 7.7, 24.795], [7.537, 10.142, 24.843], [5.782, 3.741, 24.423], [5.513, 0.272, 17.691], [7.534, 1.082, 23.318], [7.176, 1.371, 13.898], [2.065, 2.647, 19.837], [4.032, 2.447, 24.79], [5.639, 1.97, 20.557], [4.037, 6.327, 23.317], [9.284, 10.463, 23.029], [8.244, 7.683, 19.515], [4.031, 4.89, 24.848], [5.5, 6.425, 18.508], [2.277, 2.487, 22.838], [0.537, 4.886, 24.853], [9.279, 7.741, 22.837], [5.786, 10.464, 23.026], [4.272, 0.848, 19.028], [10.017, 6.016, 18.256], [5.3, 3.842, 20.214], [1.859, 5.84, 17.586], [7.563, 5.779, 21.118], [0.427, 6.657, 21.099], [5.786, 8.992, 24.415], [5.78, 2.49, 22.835], [4.179, 8.887, 15.116], [7.532, 4.891, 24.852], [2.437, 0.581, 20.096], [6.499, 9.9, 15.389], [0.527, 2.444, 24.793], [9.281, 3.741, 24.427], [5.714, 5.685, 20.375], [5.786, 5.211, 23.033], [6.602, 1.756, 18.741], [7.534, 6.33, 23.323], [4.059, 6.466, 21.128], [2.58, 9.211, 20.541], [2.288, 8.989, 24.416], [0.538, 6.324, 23.32], [9.458, 2.046, 20.658], [2.146, 7.434, 18.56], [2.293, 7.736, 22.831], [7.526, 2.448, 24.796], [4.041, 7.697, 24.788], [9.285, 5.214, 23.04], [2.299, 7.329, 20.582], [4.034, 1.078, 23.315], [8.541, 5.561, 16.916], [9.14, 9.498, 18.081], [7.594, 1.432, 21.126], [0.452, 0.95, 21.099], [0.542, 7.695, 24.787], [0.549, 7.499, 13.843], [2.285, 5.209, 23.03], [9.285, 8.993, 24.42], [0.534, 6.363, 15.98], [7.975, 4.426, 18.512], [0.535, 10.136, 24.846], [7.983, 2.636, 17.591], [0.003, 0.176, 17.194], [4.006, 1.176, 21.316], [2.282, 10.461, 23.027], [0.533, 1.076, 23.32], [2.283, 3.74, 24.423], [9.474, 1.716, 18.541], [5.786, 7.739, 22.831], [10.394, 3.916, 20.171], [7.18, 0.749, 15.283], [2.061, 5.152, 19.609], [8.769, 5.898, 14.356], [1.438, 0.21, 18.37], [5.068, 7.424, 16.194], [5.192, 6.12, 17.014], [1.084, 3.877, 17.856], [3.8, 5.43, 16.98], [8.008, 8.49, 18.236], [6.309, 8.187, 10.785], [2.517, 7.666, 15.429], [4.816, 1.304, 12.797], [2.585, 10.044, 14.264], [8.624, 0.866, 15.907], [1.298, 3.827, 19.381], [6.366, 5.309, 16.458], [4.084, 10.21, 16.465], [2.961, 2.018, 14.193], [1.948, 0.927, 14.394], [7.972, 7.552, 17.021], [6.568, 7.06, 13.164], [8.791, 3.751, 16.09], [9.494, 2.546, 14.13], [0.995, 7.712, 15.363]]}, "structure_after_r2SCAN": {"cell_angstrom": [10.5, 10.5, 30.0], "elements": "O O O O O O Si O O O O Si O Si O O O O O O Si Si O O O Si O O Si Si O O Si O O O Si Si O O O Si O Si O Si O O O O O Si Si Si O O Si Si O Si O Si O Si O O O Si O O O Si O O O Hf O O O Hf Hf Hf O O O Hf Hf O O O O O O O O O O O Hf O O Hf O Hf O Hf O O Hf Hf O O Hf O O Hf Hf Hf O O O O O Hf Hf Hf O O O O O O Hf O O O Hf Hf O O Hf Hf O O O P O O O O P O O P O O Sr O O P O O O P O O O Sr P", "tags": "1000110101101101010001000110101111010011010010111001100011011011001000101211222212112122121222211111122121122121211221122221211112122112111222121111111111111111111111111", "positions_angstrom": [[0.25, 4.614, 12.896], [0.661, 9.747, 8.123], [6.392, 0.08, 5.858], [7.056, 6.276, 7.748], [9.49, 1.483, 11.792], [6.673, 4.356, 9.666], [3.548, 4.322, 8.37], [0.891, 0.831, 13.208], [1.014, 5.761, 5.5], [2.687, 0.694, 11.45], [4.964, 8.896, 13.02], [2.032, 4.522, 5.799], [4.498, 6.606, 11.722], [6.405, 9.502, 9.907], [0.21, 8.219, 6.005], [8.677, 2.057, 9.385], [8.786, 9.761, 6.848], [3.694, 5.35, 9.592], [6.623, 9.384, 8.272], [3.448, 2.837, 9.017], [7.683, 5.137, 8.679], [3.307, 10.142, 10.391], [4.848, 4.446, 7.401], [6.923, 8.059, 5.923], [3.56, 4.6, 5.147], [10.238, 6.361, 9.495], [4.966, 3.968, 11.55], [0.083, 6.417, 7.912], [0.867, 9.198, 9.663], [8.781, 2.547, 7.872], [7.607, 10.412, 10.487], [2.586, 4.811, 11.925], [7.837, 5.956, 12.982], [6.479, 1.248, 16.273], [0.452, 0.403, 5.745], [1.098, 2.731, 11.193], [10.4, 6.648, 6.302], [6.131, 1.59, 6.426], [0.61, 5.234, 10.288], [9.132, 6.588, 12.203], [1.228, 3.154, 5.35], [1.118, 4.303, 11.523], [7.602, 1.926, 6.985], [0.953, 1.858, 6.311], [10.484, 7.884, 9.986], [5.069, 4.354, 5.794], [8.699, 5.918, 9.662], [2.381, 8.801, 10.229], [6.922, 2.237, 11.297], [2.431, 1.623, 6.921], [10.278, 2.245, 7.365], [0.886, 1.135, 11.586], [8.252, 1.37, 10.785], [3.51, 1.493, 8.113], [5.62, 2.829, 5.474], [5.017, 1.381, 7.579], [5.595, 7.722, 12.141], [6.529, 3.798, 11.175], [8.871, 6.285, 5.815], [3.943, 5.209, 11.193], [0.42, -0.014, 10.526], [7.275, 6.494, 6.156], [7.417, 4.561, 12.288], [10.123, 6.04, 13.389], [2.263, 4.556, 7.411], [8.531, 4.134, 7.741], [4.954, 10.13, 10.45], [10.399, 9.663, 6.678], [6.222, 5.468, 5.402], [3.064, 0.186, 8.922], [0.639, 8.605, 15.89], [7.186, 9.444, 6.737], [1.064, 0.862, 15.59], [4.042, 9.366, 24.823], [6.918, 8.827, 18.275], [9.34, 5.365, 20.041], [9.279, 1.719, 22.822], [7.539, 6.925, 24.778], [7.544, 9.368, 24.826], [5.79, 2.966, 24.406], [5.642, -0.204, 17.74], [7.541, 0.308, 23.301], [7.23, 1.004, 13.879], [2.045, 1.99, 19.868], [4.04, 1.673, 24.773], [5.67, 1.337, 20.609], [4.045, 5.553, 23.3], [9.292, 9.689, 23.012], [8.326, 7.034, 19.319], [4.039, 4.116, 24.831], [5.423, 5.938, 18.55], [2.285, 1.712, 22.82], [0.545, 4.112, 24.836], [9.287, 6.966, 22.82], [5.794, 9.69, 23.008], [4.401, 0.145, 19.103], [10.059, 5.4, 18.098], [5.359, 3.216, 20.234], [1.726, 5.263, 17.586], [7.603, 5.179, 21.073], [0.41, 5.941, 21.054], [5.794, 8.218, 24.398], [5.788, 1.716, 22.818], [4.409, 8.655, 15.097], [7.54, 4.117, 24.835], [2.455, -0.082, 20.174], [6.577, 9.482, 15.292], [0.535, 1.67, 24.776], [9.289, 2.967, 24.41], [5.725, 5.071, 20.377], [5.793, 4.437, 23.016], [6.651, 1.304, 18.731], [7.542, 5.556, 23.306], [4.039, 5.746, 21.122], [2.573, 8.534, 20.515], [2.295, 8.215, 24.398], [0.546, 5.55, 23.303], [9.484, 1.364, 20.685], [2.096, 6.801, 18.583], [2.301, 6.962, 22.814], [7.534, 1.674, 24.778], [4.049, 6.923, 24.771], [9.293, 4.44, 23.023], [2.292, 6.643, 20.614], [4.041, 0.304, 23.298], [8.378, 5.114, 16.921], [9.408, 8.932, 18.091], [7.622, 0.72, 21.082], [0.446, 0.216, 21.069], [0.55, 6.921, 24.77], [0.589, 7.265, 13.764], [2.293, 4.434, 23.013], [9.292, 8.219, 24.403], [0.892, 6.048, 15.817], [7.936, 3.95, 18.52], [0.543, 9.362, 24.829], [8.042, 2.142, 17.598], [0.16, -0.258, 17.198], [4.02, 0.519, 21.314], [2.29, 9.686, 23.01], [0.541, 0.302, 23.303], [2.291, 2.966, 24.406], [9.52, 1.168, 18.499], [5.794, 6.965, 22.814], [10.372, 3.268, 20.119], [7.26, 0.339, 15.246], [2.056, 4.495, 19.594], [8.786, 5.643, 14.339], [1.604, -0.3, 18.331], [5.057, 7.171, 16.331], [5.1, 5.791, 17.039], [1.124, 3.201, 17.833], [3.729, 5.106, 16.881], [8.207, 7.995, 18.126], [6.392, 8.108, 10.751], [2.74, 7.496, 14.977], [4.779, 1.11, 13.0], [2.888, 10.09, 14.184], [8.704, 0.42, 15.848], [1.31, 3.17, 19.362], [6.285, 5.011, 16.434], [4.207, 9.958, 16.425], [2.86, 2.066, 14.192], [2.026, 0.83, 14.392], [8.15, 7.172, 16.828], [6.62, 6.946, 13.153], [8.699, 3.359, 16.061], [9.52, 2.211, 14.169], [1.251, 7.416, 15.216]]}, "run_times": ["melt and quench of 2 cells with the learned potential PET-MAD, 64 runs (169 atoms): 3,320 to 8,867 s each on 4 vCPUs (AMD EPYC).", "r²SCAN relaxation, 127 runs (169 atoms): 142 to 1,340 s each on 16 vCPUs (AMD EPYC, Intel Xeon).", "HSE06 single point, 4 runs (169 atoms): 420 to 1,516 s each on 16 vCPUs (AMD EPYC, Intel Xeon)."]}